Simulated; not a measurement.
{"formula": "B2O3", "space_group": "P3_121", "property": "band gap", "method": {"name": "HSE06, without phonons or spin–orbit coupling, but for the values that name the coupling", "program": "dft"}, "notes": ["HSE06's band edges were sought on its k-mesh, at points where the ground state's bands lie at or near their edges, and where its own levels pointed to a narrower gap. So a place that symmetry doesn't fix is usually taken from those bands, and is only rough.", "Coordinates of k are in the reciprocal axes of the conventional cell."], "structure": {"cell": {"a": 4.344, "c": 8.388}, "sites": [["B", "6c", 0.1675, 0.3973, 0.8914], ["O", "3a", 0.8403, 0, "1/3"], ["O", "6c", 0.1441, 0.5458, 0.4621]], "relaxed_in": "r²SCAN", "starting_structure": "a measured one from the Crystallography Open Database"}, "values": {"band_gap_eV": 8.46, "gap_type": "indirect", "valence_top_at": "near k = (0.09, 0.35, 0.42)", "conduction_bottom_at": "A", "least_direct_gap_eV": 8.71, "least_direct_gap_at": "A", "band_gap_with_spin_orbit_eV": 8.46}, "measured": ["Measured: band gap 9.0 eV (α, hexagonal)."], "ground_state": {"method": "r²SCAN", "program": "dft", "energy_above_hull_meV_per_atom": 0, "band_gap_eV": 7.35, "magnetic_order": "none"}, "notes_on_the_results": {"notes": ["Spin–orbit coupling doesn't change the gap in r²SCAN on this structure, and so is taken not to change HSE06's."], "on_the_method": {"known_error": "In our tests on 19 crystals other than halides to which it gave over 6 eV, HSE06 missed the measured gap, mostly an edge of absorption, by 0.65 eV on average, and was usually too narrow."}}, "run_times": {"this_property": ["HSE06 single point with band energies (15 atoms, 75 k-points, bands at 2 k-points): 15 s on 16 vCPUs (AMD EPYC).", "r²SCAN+SOC single point with band energies (15 atoms, 81 k-points, with a search for the band edges): 72 s on 16 vCPUs (Intel Xeon).", "Together these used 23 vCPU-minutes.", "Of these, the runs added for a study of the band edges with spin–orbit coupling used 19 vCPU-minutes."]}}